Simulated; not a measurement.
{"formula": "CaMg6NiO8", "space_group": "P4/mmm", "property": "refractive index and optical absorption", "method": {"name": "r²SCAN+U by independent particles, moved to HSE06's gap, without excitons, local fields, phonons or spin–orbit coupling", "program": "dft", "known_error": "We have no test on magnets, and in our tests on 54 other crystals with direct gaps over 1.2 eV, it missed the refractive index measured below the gap by 3% on average."}, "notes": ["In a magnet one shift for all transitions is crude, and those within an ion's own shell, which colour many such crystals, are missing.", "The onsets share the error of HSE06's gap. In our tests on 44 magnetic insulators of 3d metals, HSE06 missed the measured gap, mostly an edge of absorption, by 0.7 eV on average, and was usually too wide.", "The remaining notes are on the crystal's structure and ground state.", "In our tests on oxides of divalent Mn or Ni, the gap in r²SCAN with a U was mostly too narrow, by up to 1.8 eV.", "r²SCAN+U can choose the wrong magnetic order, or give one to a crystal that really has none."], "structure": {"cell": {"a": 4.313, "c": 8.536}, "sites": [["Ca", "1a", 0, 0, 0], ["Mg", "1b", 0, 0, 0.5], ["Mg", "1d", 0.5, 0.5, 0.5], ["Mg", "4i", 0, 0.5, 0.2549], ["Ni", "1c", 0.5, 0.5, 0], ["O", "2e", 0, 0.5, 0.5], ["O", "2f", 0, 0.5, 0], ["O", "2g", 0, 0, 0.2647], ["O", "2h", 0.5, 0.5, 0.2506]], "relaxed_in": "r²SCAN+U (U = 2.4 eV on Ni)", "starting_structure": "a calculated one from the Materials Project"}, "values": {"refractive_index_at_long_wavelengths": 1.77, "electronic_permittivity": 3.14, "refractive_index_at_589_nm": 1.79, "refractive_index_at_589_nm_by_polarisation": {"across c": 1.81, "along c": 1.77}, "birefringence_at_long_wavelengths": 0.028, "birefringence_at_589_nm": 0.033, "abbe_number": 47, "onset_of_direct_absorption_at_1_per_μm_eV": 5.27, "onset_above_band_gap_eV": 0.37, "onset_of_direct_absorption_at_10_per_μm_eV": 5.41, "direct_absorption_at_589_nm_per_μm": 0, "efficiency_of_an_ideal_solar_cell_0.5_μm_thick_by_direct_absorption_percent": 0.0}, "ground_state": {"method": "r²SCAN+U", "program": "dft", "energy_above_hull_meV_per_atom": 78, "magnetic_order": "antiferromagnetic"}, "notes_on_the_results": {"notes": ["Every transition is moved up by 1.29 eV, which makes the least direct gap 4.91 eV, as in HSE06. That is also its band gap. The calculated cell, of 32 atoms, is nearly 16 copies of a smaller one, whose bands it folds together, so the least direct gap here may be an indirect gap of that smaller cell.", "The transition across r²SCAN+U's least direct gap is forbidden or nearly so: its Kane energy 2|p|²/m is under 0.01 eV. No transition at that point up to 3.0 eV higher has a mean Kane energy of 1 eV.", "Direct absorption that is under 1 per μm, but can still matter in a thick piece, begins at the least direct gap of 4.91 eV.", "Some polarisation reaches 1 per μm at 5.23 eV, and at 5.60 eV all of them do, a spread of 0.36 eV. By axis, it is first reached at 5.23 eV across c and 5.60 eV along c.", "Up to 12 eV, the mean ε₂, smoothed by 0.1 eV, has peaks of 1.9 at 5.5 eV, 1.4 at 6.6 eV and 4.2 at 10.9 eV."]}, "run_times": {"this_property": ["HSE06 single point with band energies (32 atoms, 3×3×3 k-mesh, bands at 4 k-points, spin-polarised): 47 s on 16 vCPUs (AMD EPYC).", "r²SCAN+U single point with independent-particle optics (32 atoms, 147 k-points, 234 bands, k·p interpolation between the k-points, spin-polarised): 1.7 min on 16 vCPUs (AMD EPYC).", "r²SCAN+U single point with independent-particle optics (32 atoms, 147 k-points, 1 k-point for the optics, 69 empty bands, spin-polarised): 44 s on 16 vCPUs (AMD EPYC).", "Together these used 51 vCPU-minutes."]}}